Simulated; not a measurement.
{"formula": "BaMg3Si2", "space_group": "C2/m", "property": "orbital make-up of the electronic states", "method": {"name": "r²SCAN, with Löwdin's projections of the states", "program": "our DFT code", "known_error": "In our tests on 61 crystals, our DFT code and VASP agreed within 0.05 eV on a centre and 1 point on a share nine times in ten, but another choice of orbitals often changes a share by 10 to 60% of itself, and typically moves a centre by 0.1 eV, or by 0.3 for an early metal's d and 0.7 for a metal's p."}, "notes": ["Our DFT code projects the states on free atoms' orbitals, made orthogonal by Löwdin's method, and our own script averages over energy, so counts and shares are approximate.", "A shell's centre is the mean energy of the middle 80% of its filled states, over all its element's atoms, and its marks are the means around their 10% and 90% points. Its count includes its share of the bonds, so a formally empty shell has one too.", "Energies are from the Fermi level, and states are counted down to −17 eV. A shell may have gaps between its marks, so its centre is a mean and needn't be a level. Weight in a distant band can pull a mark far out, and the centre too.", "Densities of states are of both spins, and are converged to about 5%, except beside narrow peaks and in dips. Those at the Fermi level are averaged over about 0.1 eV, so beside a steep edge they take in its tail.", "The rest of the states lies in shells that aren't named, such as most elements' outer s, or in no orbital, as between the atoms. Most metals' empty p shells aren't projected on, so their neighbours' counts and shares take in part of that weight.", "The empty d shell of Ba is projected on for the shares, and not for the counts.", "The d shell of Ba is wide enough to take in part of the neighbours' states, so its weight at the Fermi level can be too high.", "These states are calculated without spin–orbit coupling, which would split Ba 5p."], "values": {"filled_shells": {"Ba 5p": {"electrons_per_atom": 6.0, "centre_eV": -13.45, "lower_mark_eV": -13.6, "upper_mark_eV": -13.0}, "Si 3p": {"electrons_per_atom": 4.3, "centre_eV": -1.84, "lower_mark_eV": -3.9, "upper_mark_eV": -0.5}}, "states_at_the_fermi_level_per_eV_per_atom": 0.33, "mean_states_per_eV_per_atom_in_ranges_from_the_fermi_level": {"−1.5 to 0 eV": 0.55, "−0.3 to 0 eV": 0.38, "0 to 0.3 eV": 0.22, "0 to 1.5 eV": 0.21}, "shares_at_the_fermi_level_percent": {"Si 3p": 65, "Ba 5d": 16, "the rest": 19}, "states_at_the_fermi_level_per_eV_per_atom_of_its_element": {"Ba 5d": 0.32, "Si 3p": 0.65}}, "structure": {"cell": {"a": 18.147, "b": 4.445, "c": 11.063, "beta": 103.5}, "sites": [["Ba", "2a", 0, 0, 0], ["Ba", "4i", 0.1543, 0, 0.7051], ["Mg", "2d", 0, 0.5, 0.5], ["Mg", "4i", 0.0457, 0, 0.3458], ["Mg", "4i", 0.2144, 0, 0.3927], ["Mg", "4i", 0.322, 0, 0.025], ["Mg", "4i", 0.3734, 0, 0.7855], ["Si", "4i", 0.1969, 0, 0.1337], ["Si", "4i", 0.355, 0, 0.5367], ["Si", "4i", 0.4735, 0, 0.2211]], "relaxed_in": "r²SCAN", "starting_structure": "a calculated one from the Alexandria database"}, "ground_state": {"method": "r²SCAN", "program": "our DFT code", "energy_above_hull_meV_per_atom": 50, "magnetic_order": "none"}, "notes_on_the_results": {"notes": ["Within 1.5 eV of the Fermi level the density of states, per eV and atom and averaged over about 0.1 eV, is highest (0.74) at −1.35 eV. It stays above half of that from −2.43 to −0.03 eV, which reaches beyond those 1.5 eV. Within 1.5 eV of the Fermi level it is lowest (0.066) at +0.70 eV."]}, "run_times": {"this_property": ["Our DFT code, r²SCAN single point with density of states, 2 runs (18 atoms, 256 k-points, 1,350-point k-mesh for the density of states): 85 s to 1.7 min each on 16 vCPUs (AMD EPYC).", "Of these, the runs added for the analysis of the shells (methods run: r²SCAN) used 23 vCPU-minutes.", "Of these, the runs added for the analysis of the Fermi level (methods run: r²SCAN) used 27 vCPU-minutes.", "A calculation may also rest on runs that weren't added for it."]}}